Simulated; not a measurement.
{"material": "amorphous Ga₀.₈B₀.₂O₀.₉₁N₀.₃₉ on GaN", "family": "amorphous insulators on GaN and silicon carbide", "design": {"channel": "GaN", "host": "Ga", "guest": "B", "share": 0.2, "nitrogen": 0.3}, "what": "one cell of amorphous Ga₀.₈B₀.₂O₀.₉₁N₀.₃₉", "formula": "Ga45B11N22O51", "method": "Quenched from the melt with the learned potential PET-MAD, which also gave the vibrations, and relaxed with its cell in r²SCAN (our DFT code). The gap with vibrations is from one snapshot, so its difference from the gap at rest is noisy. A gap is at Γ. It passes over one filled level for every 20 anions, and up to as many empty ones that are spread over fewer than ten atoms. The optical permittivity is from r²SCAN in VASP.", "check_against_measurements": {"summary": "Barriers for holes were compared with 18 photoemission values from three groups, mostly of simple oxides on GaN. A change of insulator within one group's values was 0.63 eV off, against 1.03 eV for predicting no change, but among the metal oxides alone it was hardly better than predicting no change. Barriers for electrons failed the same check (1.6 eV off, no better than no change), and oxynitrides, the interface's own dipole and the other properties are unchecked.", "properties": {"barrier for holes": {"bar": "missed, with an error in a change of 0.63 eV, where 0.5 was allowed and predicting no change gives 1.03", "least_change_taken_as_resolved": "0.65 eV"}}, "failed": {"barrier for electrons": "an error in a change of 1.63 eV, against a bar of 0.50 and 1.60 for predicting no change"}}, "known_limit": "Against 12 measured cases on GaN and SiC, ten of this method's conduction edges were within about 0.8 eV, as often high as low. MgO's was about 3 eV too low, and that of an oxide of Al and Ti 1.5 eV too high. So a change in the barrier for electrons between insulators was no better than predicting none.", "caveats": ["By our own rule, a cell is partly crystallised if its cations' strongest Bragg peak is over half a perfect crystal's. Glassy ones have 0.15 to 0.4 of it, and some lie between.", "The hybrid's gaps of these glasses can miss those of real films by about 2 eV either way. Silica's is 9.9 eV against a measured 8.9 (Afanas'ev and Stesmans, 2000), and MgO's barriers on GaN are 2.3 eV for holes and 0.1 for electrons, against a measured 1.2 and 2.8 (Supardan and colleagues, 2019)."], "quench_ps": 14.4, "partly_crystallised": false, "density_g_cm3": 4.37, "optical_permittivity_zz": 3.614, "gap_ev": {"r2scan": 1.872, "hse06": 2.855, "dielectric_dependent_pbe0": 3.828, "dielectric_dependent_pbe0_with_vibrations": 3.736}, "cations": {"B": {"anions_around": 3.0, "median_bond_angstrom": 1.389}, "Ga": {"anions_around": 4.0, "median_bond_angstrom": 1.89}}, "largest_force_left_ev_angstrom": 0.039, "structure_from_learned_potential": {"lattice_angstrom": [[11.829, 0.0, 0.0], [0.0, 11.829, 0.0], [0.0, 0.0, 11.829]], "sites_fractional": [["O", 0.966, 0.7043, 0.9473], ["Ga", 0.5846, 0.5097, 0.4863], ["O", 0.3589, 0.2159, 0.2193], ["Ga", 0.1484, 0.6425, 0.6061], ["O", 0.8555, 0.1155, 0.1371], ["O", 0.0367, 0.4845, 0.8439], ["O", 0.7443, 0.5692, 0.8108], ["O", 0.1642, 0.1765, 0.8428], ["B", 0.4134, 0.7996, 0.4299], ["Ga", 0.7307, 0.6204, 0.0615], ["O", 0.372, 0.5747, 0.7122], ["O", 0.4527, 0.8453, 0.532], ["N", 0.3595, 0.6918, 0.1317], ["O", 0.6257, 0.0785, 0.293], ["Ga", 0.7154, 0.3106, 0.6457], ["O", 0.2373, 0.7917, 0.9702], ["Ga", 0.4446, 0.0583, 0.9888], ["O", 0.5182, 0.6083, 0.9368], ["B", 0.8899, 0.2482, 0.4673], ["Ga", 0.9271, 0.7126, 0.5505], ["B", 0.4413, 0.0927, 0.4746], ["Ga", 0.297, 0.4487, 0.6418], ["Ga", 0.2152, 0.8159, 0.8163], ["Ga", 0.3395, 0.2747, 0.8462], ["Ga", 0.8049, 0.5171, 0.6758], ["B", 0.8257, 0.8607, 0.6899], ["N", 0.7147, 0.7539, 0.967], ["Ga", 0.9639, 0.6181, 0.0772], ["Ga", 0.0866, 0.4358, 0.1979], ["Ga", 0.978, 0.1787, 0.2275], ["O", 0.9626, 0.3304, 0.1844], ["N", 0.7248, 0.4634, 0.5471], ["O", 0.5576, 0.1043, 0.4775], ["O", 0.1267, 0.9771, 0.8426], ["Ga", 0.2486, 0.2002, 0.5979], ["O", 0.5446, 0.4242, 0.3674], ["O", 0.8853, 0.6222, 0.4147], ["O", 0.6494, 0.3568, 0.9168], ["N", 0.2005, 0.2675, 0.4634], ["Ga", 0.0464, 0.0037, 0.978], ["Ga", 0.7838, 0.4287, 0.8897], ["N", 0.1832, 0.5031, 0.5573], ["N", 0.1246, 0.7176, 0.739], ["O", 0.8378, 0.6816, 0.161], ["Ga", 0.8197, 0.3963, 0.1589], ["Ga", 0.4064, 0.5349, 0.8567], ["Ga", 0.0415, 0.6404, 0.354], ["Ga", 0.7181, 0.8395, 0.4628], ["O", 0.6914, 0.3032, 0.1771], ["Ga", 0.6796, 0.1431, 0.158], ["O", 0.7142, 0.0009, 0.0761], ["O", 0.4463, 0.4298, 0.1268], ["O", 0.0914, 0.9337, 0.1091], ["O", 0.8787, 0.7972, 0.7712], ["Ga", 0.2037, 0.0062, 0.1919], ["N", 0.4172, 0.1377, 0.8581], ["Ga", 0.2372, 0.2353, 0.3201], ["O", 0.1271, 0.1339, 0.2503], ["O", 0.3098, 0.7512, 0.4301], ["Ga", 0.4699, 0.5898, 0.0949], ["Ga", 0.23, 0.649, 0.052], ["O", 0.0779, 0.4951, 0.3391], ["Ga", 0.4431, 0.7073, 0.6426], ["Ga", 0.8594, 0.8208, 0.922], ["Ga", 0.3247, 0.3307, 0.1146], ["O", 0.1998, 0.9366, 0.5491], ["N", 0.8326, 0.4934, 0.0313], ["O", 0.5541, 0.9827, 0.7057], ["N", 0.3513, 0.8409, 0.7342], ["B", 0.1582, 0.2079, 0.9546], ["O", 0.008, 0.9937, 0.5299], ["O", 0.2759, 0.544, 0.9371], ["O", 0.3872, 0.0663, 0.3768], ["O", 0.7822, 0.4833, 0.2888], ["N", 0.3477, 0.9911, 0.1249], ["N", 0.2333, 0.3085, 0.976], ["O", 0.4561, 0.3878, 0.8762], ["O", 0.4953, 0.6208, 0.5264], ["Ga", 0.3708, 0.8373, 0.0644], ["O", 0.9369, 0.5964, 0.6581], ["N", 0.0736, 0.7245, 0.4842], ["N", 0.3853, 0.0991, 0.5852], ["Ga", 0.7744, 0.6471, 0.2982], ["B", 0.6401, 0.065, 0.406], ["O", 0.7912, 0.966, 0.7172], ["O", 0.8034, 0.2212, 0.5373], ["B", 0.1085, 0.0086, 0.5803], ["O", 0.6149, 0.5634, 0.1545], ["O", 0.5323, 0.1301, 0.1024], ["N", 0.8966, 0.9603, 0.9882], ["N", 0.8101, 0.8059, 0.5806], ["Ga", 0.1799, 0.8325, 0.4362], ["Ga", 0.4427, 0.082, 0.2281], ["B", 0.5698, 0.3724, 0.8348], ["O", 0.5634, 0.7486, 0.7422], ["Ga", 0.6896, 0.0389, 0.6302], ["O", 0.5842, 0.8059, 0.1728], ["B", 0.5746, 0.7888, 0.2852], ["Ga", 0.3486, 0.9442, 0.6133], ["Ga", 0.6293, 0.8691, 0.0411], ["N", 0.7272, 0.0018, 0.4691], ["N", 0.9496, 0.3531, 0.4655], ["N", 0.3143, 0.3081, 0.6956], ["Ga", 0.5782, 0.4151, 0.2209], ["B", 0.1419, 0.0787, 0.7803], ["O", 0.8272, 0.3747, 0.7471], ["N", 0.1419, 0.0914, 0.6632], ["Ga", 0.1036, 0.3938, 0.4723], ["N", 0.6652, 0.7423, 0.3558], ["N", 0.1037, 0.5389, 0.0779], ["Ga", 0.4879, 0.1294, 0.7164], ["Ga", 0.0106, 0.6338, 0.806], ["O", 0.0893, 0.1505, 0.0243], ["B", 0.8301, 0.0206, 0.0647], ["Ga", 0.6383, 0.6731, 0.8507], ["O", 0.6381, 0.1769, 0.6804], ["O", 0.2147, 0.3608, 0.2211], ["Ga", 0.492, 0.8796, 0.8047], ["Ga", 0.1464, 0.4509, 0.9419], ["O", 0.5877, 0.3849, 0.7229], ["O", 0.4734, 0.8185, 0.3331], ["Ga", 0.8917, 0.0127, 0.4297], ["Ga", 0.8421, 0.4597, 0.4359], ["Ga", 0.02, 0.864, 0.2316], ["O", 0.9001, 0.9126, 0.3116], ["N", 0.4929, 0.9021, 0.963], ["O", 0.9132, 0.1635, 0.3779], ["O", 0.1543, 0.9077, 0.3073], ["O", 0.0427, 0.7107, 0.2159]]}, "structure_after_r2scan": {"lattice_angstrom": [[11.985, -0.198, 0.23], [-0.198, 11.824, 0.085], [0.23, 0.085, 11.754]], "sites_fractional": [["O", 0.9604, 0.7022, 0.9382], ["Ga", 0.5979, 0.4883, 0.4749], ["O", 0.3434, 0.2134, 0.2147], ["Ga", 0.1604, 0.6467, 0.6078], ["O", 0.8511, 0.1147, 0.1285], ["O", 0.0313, 0.4856, 0.8503], ["O", 0.73, 0.5705, 0.8036], ["O", 0.1906, 0.1569, 0.8529], ["B", 0.418, 0.8161, 0.4263], ["Ga", 0.7262, 0.6211, 0.0648], ["O", 0.3768, 0.5781, 0.7077], ["O", 0.408, 0.8141, 0.5483], ["N", 0.3504, 0.6865, 0.1324], ["O", 0.6735, 0.0801, 0.3021], ["Ga", 0.7199, 0.3035, 0.6462], ["O", 0.2234, 0.7917, 0.984], ["Ga", 0.446, 0.0567, 0.9894], ["O", 0.5093, 0.6129, 0.9395], ["B", 0.8993, 0.2519, 0.463], ["Ga", 0.9419, 0.7145, 0.5501], ["B", 0.4544, 0.093, 0.4751], ["Ga", 0.3013, 0.4501, 0.6412], ["Ga", 0.2035, 0.8226, 0.8294], ["Ga", 0.3411, 0.2719, 0.8439], ["Ga", 0.8015, 0.5196, 0.6717], ["B", 0.8283, 0.8502, 0.6875], ["N", 0.7081, 0.7524, 0.9681], ["Ga", 0.9525, 0.5967, 0.052], ["Ga", 0.0786, 0.4367, 0.2024], ["Ga", 0.9714, 0.1789, 0.2122], ["O", 0.9541, 0.3331, 0.1818], ["N", 0.7324, 0.4563, 0.5431], ["O", 0.5685, 0.1074, 0.4758], ["O", 0.1105, 0.9709, 0.8464], ["Ga", 0.2574, 0.2, 0.5959], ["O", 0.551, 0.4031, 0.361], ["O", 0.9006, 0.6222, 0.4138], ["O", 0.6336, 0.362, 0.9162], ["N", 0.2029, 0.2681, 0.4649], ["Ga", 0.0294, 0.0074, 0.9783], ["Ga", 0.7691, 0.4308, 0.8874], ["N", 0.1925, 0.507, 0.5589], ["N", 0.1326, 0.7163, 0.7423], ["O", 0.8472, 0.6762, 0.1488], ["Ga", 0.8137, 0.3945, 0.1577], ["Ga", 0.4013, 0.5419, 0.8573], ["Ga", 0.059, 0.644, 0.3552], ["Ga", 0.7559, 0.8459, 0.4433], ["O", 0.6842, 0.3022, 0.1672], ["Ga", 0.6743, 0.1402, 0.1613], ["O", 0.7051, 0.0003, 0.0763], ["O", 0.4372, 0.4273, 0.1256], ["O", 0.0677, 0.9457, 0.1149], ["O", 0.8851, 0.7903, 0.7665], ["Ga", 0.1885, 0.0111, 0.1853], ["N", 0.4353, 0.1509, 0.8649], ["Ga", 0.2215, 0.2374, 0.3166], ["O", 0.1181, 0.1433, 0.2355], ["O", 0.3243, 0.8072, 0.3688], ["Ga", 0.4632, 0.5901, 0.0995], ["Ga", 0.2193, 0.6472, 0.0576], ["O", 0.0951, 0.5007, 0.3406], ["Ga", 0.4681, 0.6874, 0.6251], ["Ga", 0.8546, 0.8174, 0.9171], ["Ga", 0.314, 0.33, 0.1096], ["O", 0.2009, 0.9413, 0.548], ["N", 0.8208, 0.4916, 0.026], ["O", 0.5477, 0.9754, 0.7038], ["N", 0.3333, 0.8879, 0.7685], ["B", 0.1554, 0.2063, 0.9528], ["O", 0.0119, 0.0011, 0.5385], ["O", 0.2688, 0.5481, 0.9352], ["O", 0.3993, 0.063, 0.3802], ["O", 0.7941, 0.4835, 0.2882], ["N", 0.3326, 0.99, 0.1221], ["N", 0.2272, 0.3093, 0.9727], ["O", 0.4489, 0.396, 0.8674], ["O", 0.5118, 0.6014, 0.5105], ["Ga", 0.3595, 0.8353, 0.0684], ["O", 0.9394, 0.5933, 0.6561], ["N", 0.0918, 0.727, 0.4852], ["N", 0.3938, 0.1013, 0.5861], ["Ga", 0.7969, 0.6455, 0.2953], ["B", 0.659, 0.0672, 0.4137], ["O", 0.7795, 0.9445, 0.7277], ["O", 0.8135, 0.223, 0.5365], ["B", 0.1119, 0.011, 0.5845], ["O", 0.6067, 0.5589, 0.1532], ["O", 0.5278, 0.1196, 0.1162], ["N", 0.8837, 0.9569, 0.9843], ["N", 0.8245, 0.8039, 0.5749], ["Ga", 0.1886, 0.8454, 0.4271], ["Ga", 0.419, 0.0791, 0.2268], ["B", 0.5612, 0.3719, 0.8299], ["O", 0.55, 0.7461, 0.7437], ["Ga", 0.6893, 0.0235, 0.6402], ["O", 0.5742, 0.8013, 0.1841], ["B", 0.5957, 0.7908, 0.2963], ["Ga", 0.3384, 0.949, 0.6256], ["Ga", 0.6217, 0.8648, 0.047], ["N", 0.7355, 0.0021, 0.4829], ["N", 0.9612, 0.3565, 0.4584], ["N", 0.3109, 0.3097, 0.6954], ["Ga", 0.5682, 0.4064, 0.2096], ["B", 0.1486, 0.0694, 0.7854], ["O", 0.8213, 0.3782, 0.7473], ["N", 0.1493, 0.089, 0.6691], ["Ga", 0.114, 0.3978, 0.4739], ["N", 0.6928, 0.744, 0.3453], ["N", 0.0931, 0.5367, 0.0778], ["Ga", 0.4951, 0.1257, 0.7177], ["Ga", 0.0094, 0.6332, 0.8001], ["O", 0.0658, 0.1605, 0.0117], ["B", 0.8198, 0.0186, 0.061], ["Ga", 0.6317, 0.6764, 0.8513], ["O", 0.6496, 0.1656, 0.6875], ["O", 0.2049, 0.3624, 0.2167], ["Ga", 0.4785, 0.8768, 0.8103], ["Ga", 0.1424, 0.4503, 0.9409], ["O", 0.5851, 0.3696, 0.7167], ["O", 0.5223, 0.8352, 0.3786], ["Ga", 0.8973, 0.0256, 0.4454], ["Ga", 0.8551, 0.4605, 0.4346], ["Ga", 0.0093, 0.8653, 0.2433], ["O", 0.8937, 0.9059, 0.3397], ["N", 0.49, 0.8994, 0.9705], ["O", 0.9214, 0.1671, 0.3739], ["O", 0.1346, 0.9296, 0.3145], ["O", 0.0497, 0.7207, 0.2235]]}, "run_times": ["r²SCAN and HSE06 on the channel's crystal in our DFT code (4 atoms): 11 s on 16 vCPUs (Intel Xeon).", "melt, quench and vibrations of the glass with PET-MAD, 6 runs (129 atoms): 1,015 to 3,380 s each on 4 vCPUs (AMD EPYC, Intel Xeon).", "r²SCAN relaxation of the glass in our DFT code, 6 runs (129 atoms): 356 to 575 s each on 16 vCPUs (Intel Xeon).", "levels of the glass in our DFT code, once with HSE06 and twice with dielectric-dependent PBE0, 6 runs (129 atoms): 550 to 1,030 s each on 16 vCPUs (Intel Xeon).", "melt and quench of the insulator on the channel with PET-MAD, 10 runs (314 atoms): 778 to 2,896 s each on 16 vCPUs (AMD EPYC, Intel Xeon).", "r²SCAN relaxation of the stack in our DFT code, 10 runs (404 atoms): 396 to 1,041 s each on 16 vCPUs (Intel Xeon)."]}